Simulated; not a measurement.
{"formula": "Sc3Ni8Pt", "space_group": "R3m", "property": "orbital make-up of the electronic states", "method": {"name": "r²SCAN, with Löwdin's projections of the states", "program": "our DFT code", "known_error": "In our tests on 61 crystals, our DFT code and VASP agreed within 0.05 eV on a centre and 1 point on a share nine times in ten, but another choice of orbitals often changes a share by 10 to 60% of itself, and typically moves a centre by 0.1 eV, or by 0.3 for an early metal's d and 0.7 for a metal's p."}, "notes": ["Our DFT code projects the states on free atoms' orbitals, made orthogonal by Löwdin's method, and our own script averages over energy, so counts and shares are approximate.", "A shell's centre is the mean energy of the middle 80% of its filled states, over all its element's atoms, and its marks are the means around their 10% and 90% points. Its count includes its share of the bonds, so a formally empty shell has one too.", "Energies are from the Fermi level, and states are counted down to −12 eV, or −17 for Sc 3d. A shell may have gaps between its marks, so its centre is a mean and needn't be a level. Weight in a distant band can pull a mark far out, and the centre too.", "Densities of states are of both spins, and are converged to about 5%, except beside narrow peaks and in dips. Those at the Fermi level are averaged over about 0.1 eV, so beside a steep edge they take in its tail.", "The rest of the states lies in shells that aren't named, such as most elements' outer s, or in no orbital, as between the atoms. Most metals' empty p shells aren't projected on, so their neighbours' counts and shares take in part of that weight.", "The d shell of Sc is wide enough to take in part of the neighbours' states, so its weight in the filled states and at the Fermi level can be too high.", "These states are calculated without spin–orbit coupling, which would split Pt 5d."], "caution": "The crystal's structure or ground state is in some doubt; see the notes after the results.", "values": {"filled_shells": {"Sc 3d": {"electrons_per_atom": 1.9, "centre_eV": -2.4, "lower_mark_eV": -4.7, "upper_mark_eV": -0.5}, "Ni 3d": {"electrons_per_atom": 8.9, "centre_eV": -1.95, "lower_mark_eV": -3.6, "upper_mark_eV": -0.6}, "Pt 5d": {"electrons_per_atom": 9.1, "centre_eV": -3.21, "lower_mark_eV": -4.7, "upper_mark_eV": -0.8}}, "states_at_the_fermi_level_per_eV_per_atom": 0.69, "mean_states_per_eV_per_atom_in_ranges_from_the_fermi_level": {"−1.5 to 0 eV": 1.82, "−0.3 to 0 eV": 1.09, "0 to 0.3 eV": 0.54, "0 to 1.5 eV": 0.62}, "shares_at_the_fermi_level_percent": {"Ni 3d": 66, "Sc 3d": 14, "Pt 5d": 4, "the rest": 16}, "states_at_the_fermi_level_per_eV_per_atom_of_its_element": {"Sc 3d": 0.4, "Ni 3d": 0.68, "Pt 5d": 0.3}}, "structure": {"cell": {"a": 4.788, "c": 23.593}, "sites": [["Sc", "3a", 0, 0, 0], ["Sc", "3a", 0, 0, 0.1315], ["Sc", "3a", 0, 0, 0.5172], ["Ni", "3a", 0, 0, 0.3199], ["Ni", "3a", 0, 0, 0.8197], ["Ni", "9b", 0.1672, 0.8328, 0.4033], ["Ni", "9b", 0.1683, 0.8317, 0.9025], ["Pt", "3a", 0, 0, 0.636]], "relaxed_in": "r²SCAN", "starting_structure": "a calculated one from the Alexandria database"}, "ground_state": {"method": "r²SCAN", "program": "our DFT code", "energy_above_hull_meV_per_atom": 3, "magnetic_order": "ferromagnetic", "kind_of_order_is_decided_in_this_method": false}, "notes_on_the_results": {"notes": ["Within 1.5 eV of the Fermi level the density of states, per eV and atom and averaged over about 0.1 eV, is highest (2.57) at −0.95 eV. Within 1.5 eV of the Fermi level it is lowest (0.50) at +0.80 eV.", "The remaining notes are on the crystal's structure and ground state.", "The magnetic order is undecided, since the lowest states are too close to rank with confidence. DFT often gives a metal weak moments that the real one lacks, so this one's may not be real."]}, "run_times": {"this_property": ["Our DFT code, r²SCAN single point with density of states (12 atoms, 9×9×9 k-mesh, 16×16×16 k-mesh for the density of states, spin-polarised): 3.3 min on 16 vCPUs (AMD EPYC)."]}}